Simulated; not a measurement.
{"formula": "RbCe2Br6", "space_group": "C2/c", "property": "relaxed structure and formation energy", "method": {"name": "r²SCAN+U (U = 1 eV on Ce)", "program": "dft", "known_error": "On oxides and halides of Ce and uranium in our tests, it missed measured formation enthalpies by 0.04 eV per atom on average."}, "notes": ["The hull is built from a list of measured and predicted phases of these elements, in the same method. Most of those were relaxed by a learned potential and then loosely by DFT, which in a few left the potential's cell as it was.", "The energies of the metals with a U, and of O₂, F₂ and Cl₂, each have a shift that is fitted to measured formation enthalpies.", "A label such as Br1 counts that element's sites, in the structure's order.", "The formation energy is relative to bcc Rb, Ce's fitted energy and solid Br₂.", "Our list of phases has no other structure of this formula, so none was compared.", "In our tests on UO₂, CeO₂ and CeF₃, the gap in r²SCAN+U was about 1 to 3 eV too narrow (against the measured gaps in Chen and Kaltsoyannis, J. Phys. Chem. C 126, 11426, 2022; Lukens et al., Chemical Science, 2023; and Itoh et al., Journal of Luminescence, 2009).", "r²SCAN+U can choose the wrong magnetic order, or give one to a crystal that really has none."], "caution": "Some of these results are doubtful; see the notes after them.", "structure": {"cell": {"a": 15.987, "b": 12.779, "c": 7.967, "beta": 115.92}, "sites": [["Rb", "4e", 0, 0.1805, 0.25], ["Ce", "8f", 0.2363, 0.4232, 0.9239], ["Br", "8f", 0.1282, 0.0423, 0.6717], ["Br", "8f", 0.1306, 0.4057, 0.5076], ["Br", "8f", 0.1374, 0.2608, 0.0388]], "relaxed_in": "r²SCAN+U (U = 1 eV on Ce)", "before_relaxation": {"source": "a calculated one from the Alexandria database", "space_group": "C2/c", "cell": {"a": 16.802, "b": 12.846, "c": 7.763, "beta": 114.59}, "sites": [["Rb", "4e", 0, 0.198, 0.25], ["Ce", "8f", 0.2439, 0.4222, 0.9472], ["Br", "8f", 0.1287, 0.0448, 0.6487], ["Br", "8f", 0.1394, 0.4115, 0.5283], ["Br", "8f", 0.1414, 0.2601, 0.0392]]}}, "values": {"formation_energy_eV_per_atom": -2.133, "energy_above_hull_meV_per_atom": 29, "band_gap_eV": 0.19, "gap_is_direct": true, "least_direct_gap_eV": 0.19, "density_g_per_cm3": 3.83, "volume_Å3_per_atom": 40.66, "magnetic_order": "ferromagnetic", "kind_of_order_is_decided_in_this_method": false, "net_moment_μB_per_formula_unit": 3.0, "dimensions_of_bonding": 3, "is_polar": false, "nearest_neighbours_Å": {"Ce–Br": 2.98, "Rb–Br": 3.46}, "neighbours": {"Rb": "8 Br at 3.46 to 3.72 Å", "Ce": "6 Br at 2.98 to 3.03 Å [CeBr₆ octahedron, angles 81 to 103°]", "Br1": "2 Ce at 3.01 and 3.03 Å (95° apart) and 2 Rb at 3.55 and 3.72 Å", "Br2": "2 Ce at 3.00 and 3.01 Å (95° apart) and 1 Rb at 3.62 Å", "Br3": "2 Ce at 2.98 and 3.03 Å (99° apart) and 1 Rb at 3.46 Å"}, "lowest_mixture_of_other_formulas": [{"formula": "Rb2CeBr5", "space_group": "Pnma", "share_of_atoms": 0.444, "formation_energy_eV_per_atom": -2.176, "structure_is_from": "the Materials Project"}, {"formula": "Ce2Br5", "space_group": "P2_1/m", "share_of_atoms": 0.389, "formation_energy_eV_per_atom": -2.192, "structure_is_from": "the Materials Project"}, {"formula": "CeBr2", "space_group": "P6_3/mmc", "share_of_atoms": 0.167, "formation_energy_eV_per_atom": -2.057, "structure_is_by_analogy": true}], "energy_above_that_mixture_meV_per_atom": 29}, "notes_on_the_results": {"notes": ["DFT reaches this structure both by itself and after a learned potential has taken the relaxation's first steps. No distortion of lower symmetry was looked for, except any that an order of spins or orbitals brings, so the crystal may be unstable against one.", "Through its 6 Br, Ce shares edges with 3 Ce. That count leaves out Rb.", "The magnetic order is undecided, since the lowest states are too close to rank with confidence.", "An order of the f orbitals shifts atoms by up to 0.06 Å, which is averaged out in the structure that is given. Before that averaging, half of Ce has 6 Br at 2.98 to 3.05 Å and half has 6 Br at 2.98 to 3.03 Å.", "Occupations of the f shells' natural orbitals, out of 1 for each spin, with U = 1 eV on Ce: Ce, majority 0.99, 0.41, 0.01 × 2, 0.00 × 3 and minority 0.01 × 3, 0.00 × 4.", "The electrons with a U may settle in several states, and this is the lowest that a search found in this cell. The orbitals with a U have less symmetry than the starting structure, and the atoms were free to follow. The moment on Ce is the spin alone, without the orbital moment, which opposes the spin and is usually larger.", "The band gap is direct, at the zone-boundary point k = (0, 0, 0.5). Both edges of the gap belong to the majority spin. The valence bands are as high at Γ, to within 0.01 eV. Here k is in the reciprocal axes of the conventional cell."]}, "run_times": {"relaxation_and_ground_state": ["The learned potential PET-MAD, first guess at the structure, which DFT may not use (18 atoms): 10 s on 4 vCPUs (Intel Xeon).", "r²SCAN+U single point, 10 runs (18 atoms): from 5.2 min (12 k-points, spin-polarised, light settings) to 21 min (18 k-points, spin-polarised) on 4 vCPUs (Intel Xeon), summing to 99 min.", "r²SCAN+U single point, 55 runs (spin-polarised): from 1.9 min (18 atoms, 30 k-points, light settings) to 2.2 h (36 atoms, 16 k-points, light settings) on 16 vCPUs, summing to 14 h.", "r²SCAN+U single point (72 atoms, 8 k-points, spin-polarised, light settings): 86 min on 32 vCPUs (Intel Xeon).", "r²SCAN+U search for the lowest filling of the orbitals, 7 runs (spin-polarised, light settings): from 5.8 min (18 atoms, 4 k-points) to 39 min (36 atoms, 3 k-points) on 4 vCPUs (Intel Xeon), summing to 1.7 h.", "r²SCAN+U relaxation, 15 runs (spin-polarised): from 4.5 min (18 atoms, 18 k-points, 2 steps) to 60 min (36 atoms, 40 k-points, 2 steps) on 16 vCPUs, summing to 5.4 h.", "r²SCAN+U relaxation, 8 runs (36 atoms, spin-polarised): from 32 min (16 k-points, 10 steps) to 88 min (40 k-points, 2 steps) on 32 vCPUs, summing to 8.0 h.", "r²SCAN+U single point, with its SCF unconverged (18 atoms, 18 k-points, spin-polarised): 36 min on 4 vCPUs (Intel Xeon).", "r²SCAN+U single point, with its SCF unconverged, 7 runs (spin-polarised): from 3.9 min (36 atoms, 15 k-points, light settings) to 23 min (36 atoms, 16 k-points, light settings) on 16 vCPUs (Intel Xeon), summing to 68 min.", "r²SCAN+U relaxation, with its SCF unconverged, 8 runs (36 atoms, spin-polarised): from 8.3 min (16 k-points) to 44 min (40 k-points) on 16 vCPUs (Intel Xeon), summing to 2.9 h.", "r²SCAN+U single point with band energies, 2 runs (18 atoms, 80 k-points, spin-polarised): 9.6 min (bands at 18 k-points) and 11 min (bands at 91 k-points) on 16 vCPUs (Intel Xeon).", "Together these used 692 vCPU-hours."]}}